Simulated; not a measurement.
{"series": "Guests on sites of Zr at the I2 stacking fault on (0 0 0 1) in hcp Zr", "what_changes": "the guest", "about": "These values are gathered from the members' own records, and the series may have further members that aren't given here. A pair of members is compared in the methods that have both. The methods disagree on it if two put it in opposite orders, each by more than any stated margin, and it's otherwise too close to tell if one is within that margin. Signs are counted likewise. A percentage is null where the mean size is within the margin. Agreement between methods doesn't show that they're right.", "quantities": [{"quantity": "the segregation energy on the site nearest the fault's middle, in eV", "methods_and_checks": [{"for": ["a vacancy of Zr"], "about": "Each energy is against a site far from the fault, and is negative where the fault binds the guest. r²SCAN relaxed a member in the DFT code, with plane waves and PAW, and any other functional is a single point on that structure, scaled to its own volume but for HSE06 and TASK. These segregation energies haven't been checked against measurements."}, {"for": ["Li on a site of Zr", "Be on a site of Zr", "Mg on a site of Zr", "Al on a site of Zr", "Si on a site of Zr", "P on a site of Zr", "S on a site of Zr", "Ca on a site of Zr", "Sc on a site of Zr", "Ti on a site of Zr", "V on a site of Zr", "Cr on a site of Zr", "Mn on a site of Zr", "Fe on a site of Zr", "Co on a site of Zr", "Ni on a site of Zr", "Cu on a site of Zr", "Zn on a site of Zr", "Ga on a site of Zr", "Ge on a site of Zr", "As on a site of Zr", "Se on a site of Zr", "Y on a site of Zr", "Nb on a site of Zr", "Mo on a site of Zr", "Ru on a site of Zr", "Pd on a site of Zr", "Ag on a site of Zr", "Cd on a site of Zr", "In on a site of Zr", "Sn on a site of Zr", "Sb on a site of Zr", "Te on a site of Zr", "La on a site of Zr", "Hf on a site of Zr", "Ta on a site of Zr", "W on a site of Zr", "Re on a site of Zr", "Os on a site of Zr", "Ir on a site of Zr", "Pt on a site of Zr", "Au on a site of Zr", "Pb on a site of Zr", "Bi on a site of Zr"], "about": "Each energy is against a site far from the fault, and is negative where the fault binds the guest. r²SCAN relaxed a member in the DFT code, with plane waves and PAW, and any other functional is a single point on that structure, scaled to its own volume but for HSE06 and TASK. No segregation energy has been checked directly. The changes that they imply in an intrinsic fault's energy missed their check against four measured alloys of Cu and Ag, with 5 to 10% of solute: all fell, as measured, but the median error was 75% (8 mJ/m²), and the three of Cu fell too far."}], "members": [{"member": "a vacancy of Zr", "r2SCAN": 0.051, "PBEsol": 0.102, "RPBE": 0.037}, {"member": "Li on a site of Zr", "r2SCAN": 0.018, "PBEsol": 0.064, "RPBE": 0.018}, {"member": "Be on a site of Zr", "r2SCAN": -0.114, "PBEsol": -0.097, "RPBE": -0.097}, {"member": "Mg on a site of Zr", "r2SCAN": -0.068, "PBEsol": 0.001, "RPBE": -0.044}, {"member": "Al on a site of Zr", "r2SCAN": -0.235, "PBEsol": -0.17, "RPBE": -0.193}, {"member": "Si on a site of Zr", "r2SCAN": -0.395, "PBEsol": -0.33, "RPBE": -0.342}, {"member": "P on a site of Zr", "r2SCAN": -0.512, "PBEsol": -0.442, "RPBE": -0.446}, {"member": "S on a site of Zr", "note": "The lowest form found isn't the same at every site, so a lower one may have been missed at some. The guest lies 0.38 Å off its site at the reference, and not every direction was tried at each site. The guest made whole atomic planes slide, by up to 0.31 Å, which a lone guest couldn't do, so its energy there may be too low.", "r2SCAN": -0.431, "PBEsol": -0.277, "RPBE": -0.39}, {"member": "Ca on a site of Zr", "note": "The two farthest sites differ by 0.016 eV, or 89% of the largest energy near the fault, so the reference is that uncertain.", "r2SCAN": 0.018, "PBEsol": 0.073, "RPBE": 0.018}, {"member": "Sc on a site of Zr", "r2SCAN": 0.098, "PBEsol": 0.097, "RPBE": 0.088}, {"member": "Ti on a site of Zr", "r2SCAN": -0.008, "PBEsol": 0.0, "RPBE": 0.0}, {"member": "V on a site of Zr", "note": "In PBEsol the largest moments at the main sites are 1.53, 1.46 and 1.61 μB, unlike r²SCAN's, so its energies are of another magnetic state.", "r2SCAN": -0.109, "PBEsol": -0.042, "RPBE": -0.047}, {"member": "Cr on a site of Zr", "r2SCAN": -0.034, "PBEsol": 0.03, "RPBE": 0.006}, {"member": "Mn on a site of Zr", "r2SCAN": -0.066, "PBEsol": 0.013, "RPBE": -0.012}, {"member": "Fe on a site of Zr", "r2SCAN": -0.102, "PBEsol": -0.056, "RPBE": -0.08}, {"member": "Co on a site of Zr", "note": "The lowest form found isn't the same at every site, so a lower one may have been missed at some. The guest lies 0.5 Å off its site at the reference, and not every direction was tried at each site. ", "r2SCAN": -0.065, "PBEsol": 0.117, "RPBE": 0.066}, {"member": "Ni on a site of Zr", "note": "The lowest form found isn't the same at every site, so a lower one may have been missed at some.", "r2SCAN": -0.052, "PBEsol": 0.027, "RPBE": -0.033}, {"member": "Cu on a site of Zr", "r2SCAN": -0.014, "PBEsol": 0.014, "RPBE": -0.008}, {"member": "Zn on a site of Zr", "r2SCAN": -0.111, "PBEsol": -0.067, "RPBE": -0.087}, {"member": "Ga on a site of Zr", "r2SCAN": -0.258, "PBEsol": -0.192, "RPBE": -0.213}, {"member": "Ge on a site of Zr", "r2SCAN": -0.389, "PBEsol": -0.311, "RPBE": -0.33}, {"member": "As on a site of Zr", "r2SCAN": -0.492, "PBEsol": -0.406, "RPBE": -0.424}, {"member": "Se on a site of Zr", "r2SCAN": -0.55, "PBEsol": -0.459, "RPBE": -0.474}, {"member": "Y on a site of Zr", "r2SCAN": 0.059, "PBEsol": 0.064, "RPBE": 0.057}, {"member": "Nb on a site of Zr", "r2SCAN": -0.132, "PBEsol": -0.095, "RPBE": -0.101}, {"member": "Mo on a site of Zr", "note": "The lowest form found isn't the same at every site, so a lower one may have been missed at some. The guest lies 0.41 Å off its site at the reference, and not every direction was tried at each site. ", "r2SCAN": -0.117, "PBEsol": -0.046, "RPBE": -0.066}, {"member": "Ru on a site of Zr", "note": "The lowest form found isn't the same at every site, so a lower one may have been missed at some. The guest lies 0.79 Å off its site at the reference, and not every direction was tried at each site. ", "r2SCAN": -0.001, "PBEsol": 0.035, "RPBE": 0.001}, {"member": "Pd on a site of Zr", "r2SCAN": -0.005, "PBEsol": 0.046, "RPBE": -0.002}, {"member": "Ag on a site of Zr", "r2SCAN": -0.064, "PBEsol": 0.005, "RPBE": -0.052}, {"member": "Cd on a site of Zr", "r2SCAN": -0.163, "PBEsol": -0.074, "RPBE": -0.13}, {"member": "In on a site of Zr", "r2SCAN": -0.279, "PBEsol": -0.168, "RPBE": -0.224}, {"member": "Sn on a site of Zr", "r2SCAN": -0.377, "PBEsol": -0.255, "RPBE": -0.308}, {"member": "Sb on a site of Zr", "r2SCAN": -0.466, "PBEsol": -0.336, "RPBE": -0.385}, {"member": "Te on a site of Zr", "r2SCAN": -0.544, "PBEsol": -0.408, "RPBE": -0.454}, {"member": "La on a site of Zr", "r2SCAN": -0.272, "PBEsol": -0.208, "RPBE": -0.205}, {"member": "Hf on a site of Zr", "r2SCAN": 0.008, "PBEsol": 0.016, "RPBE": 0.01}, {"member": "Ta on a site of Zr", "r2SCAN": -0.145, "PBEsol": -0.097, "RPBE": -0.112}, {"member": "W on a site of Zr", "note": "The lowest form found isn't the same at every site, so a lower one may have been missed at some.", "r2SCAN": -0.213, "PBEsol": -0.143, "RPBE": -0.159}, {"member": "Re on a site of Zr", "note": "The lowest form found isn't the same at every site, so a lower one may have been missed at some. The guest lies 0.61 Å off its site at the reference, and not every direction was tried at each site. The guest made whole atomic planes slide, by up to 0.23 Å, which a lone guest couldn't do, so its energy there may be too low.", "r2SCAN": -0.022, "PBEsol": -0.042, "RPBE": 0.024}, {"member": "Os on a site of Zr", "note": "The lowest form found isn't the same at every site, so a lower one may have been missed at some. The guest lies 0.75 Å off its site at the reference, and not every direction was tried at each site. The guest made whole atomic planes slide, by up to 0.26 Å, which a lone guest couldn't do, so its energy there may be too low.", "r2SCAN": 0.063, "PBEsol": 0.033, "RPBE": 0.108}, {"member": "Ir on a site of Zr", "note": "The two farthest sites differ by 0.028 eV, or 7% of the largest energy near the fault, so the reference is that uncertain. The lowest form found isn't the same at every site, so a lower one may have been missed at some.", "r2SCAN": -0.22, "PBEsol": -0.094, "RPBE": -0.247}, {"member": "Pt on a site of Zr", "r2SCAN": -0.045, "PBEsol": 0.022, "RPBE": -0.005}, {"member": "Au on a site of Zr", "r2SCAN": -0.107, "PBEsol": -0.028, "RPBE": -0.08}, {"member": "Pb on a site of Zr", "r2SCAN": -0.407, "PBEsol": -0.258, "RPBE": -0.331}, {"member": "Bi on a site of Zr", "r2SCAN": -0.486, "PBEsol": -0.327, "RPBE": -0.399}], "agreement": {"margin": 0.01, "all methods": {"on_each_member's_sign": {"agree": 32, "disagree": 7, "too_close_to_tell": 6}, "on_each_pair's_order": {"agree": 851, "disagree": 62, "too_close_to_tell": 77}}, "PBEsol against r2SCAN": {"on_each_member's_sign": {"agree": 33, "disagree": 6, "too_close_to_tell": 6}, "on_each_pair's_order": {"agree": 874, "disagree": 44, "too_close_to_tell": 72}, "mean_difference": 0.0686, "mean_absolute_difference_as_percent_of_the_mean_size": 38.0, "mean_absolute_difference_in_changes_between_members_as_percent_of_their_mean_size": 24.4}, "RPBE against r2SCAN": {"on_each_member's_sign": {"agree": 36, "disagree": 2, "too_close_to_tell": 7}, "on_each_pair's_order": {"agree": 904, "disagree": 25, "too_close_to_tell": 61}, "mean_difference": 0.038, "mean_absolute_difference_as_percent_of_the_mean_size": 21.6, "mean_absolute_difference_in_changes_between_members_as_percent_of_their_mean_size": 17.3}}}, {"quantity": "the segregation energy on the next site, 3.9 Å from the fault's middle, in eV", "methods_and_checks": [{"for": ["a vacancy of Zr"], "about": "Each energy is against a site far from the fault, and is negative where the fault binds the guest. r²SCAN relaxed a member in the DFT code, with plane waves and PAW, and any other functional is a single point on that structure, scaled to its own volume but for HSE06 and TASK. These segregation energies haven't been checked against measurements."}, {"for": ["Li on a site of Zr", "Be on a site of Zr", "Mg on a site of Zr", "Al on a site of Zr", "Si on a site of Zr", "P on a site of Zr", "S on a site of Zr", "Ca on a site of Zr", "Sc on a site of Zr", "Ti on a site of Zr", "V on a site of Zr", "Cr on a site of Zr", "Mn on a site of Zr", "Fe on a site of Zr", "Co on a site of Zr", "Ni on a site of Zr", "Cu on a site of Zr", "Zn on a site of Zr", "Ga on a site of Zr", "Ge on a site of Zr", "As on a site of Zr", "Se on a site of Zr", "Y on a site of Zr", "Nb on a site of Zr", "Mo on a site of Zr", "Ru on a site of Zr", "Pd on a site of Zr", "Ag on a site of Zr", "Cd on a site of Zr", "In on a site of Zr", "Sn on a site of Zr", "Sb on a site of Zr", "Te on a site of Zr", "La on a site of Zr", "Hf on a site of Zr", "Ta on a site of Zr", "W on a site of Zr", "Re on a site of Zr", "Os on a site of Zr", "Ir on a site of Zr", "Pt on a site of Zr", "Au on a site of Zr", "Pb on a site of Zr", "Bi on a site of Zr"], "about": "Each energy is against a site far from the fault, and is negative where the fault binds the guest. r²SCAN relaxed a member in the DFT code, with plane waves and PAW, and any other functional is a single point on that structure, scaled to its own volume but for HSE06 and TASK. No segregation energy has been checked directly. The changes that they imply in an intrinsic fault's energy missed their check against four measured alloys of Cu and Ag, with 5 to 10% of solute: all fell, as measured, but the median error was 75% (8 mJ/m²), and the three of Cu fell too far."}], "members": [{"member": "a vacancy of Zr", "r2SCAN": -0.075, "PBEsol": -0.04, "RPBE": -0.057}, {"member": "Li on a site of Zr", "r2SCAN": -0.094, "PBEsol": -0.062, "RPBE": -0.071}, {"member": "Be on a site of Zr", "r2SCAN": -0.133, "PBEsol": -0.098, "RPBE": -0.101}, {"member": "Mg on a site of Zr", "r2SCAN": -0.111, "PBEsol": -0.07, "RPBE": -0.086}, {"member": "Al on a site of Zr", "r2SCAN": -0.149, "PBEsol": -0.1, "RPBE": -0.115}, {"member": "Si on a site of Zr", "r2SCAN": -0.17, "PBEsol": -0.12, "RPBE": -0.133}, {"member": "P on a site of Zr", "r2SCAN": -0.213, "PBEsol": -0.151, "RPBE": -0.168}, {"member": "S on a site of Zr", "note": "The lowest form found isn't the same at every site, so a lower one may have been missed at some. The guest lies 0.38 Å off its site at the reference, and not every direction was tried at each site. The guest made whole atomic planes slide, by up to 0.31 Å, which a lone guest couldn't do, so its energy there may be too low.", "r2SCAN": -0.472, "PBEsol": -0.37, "RPBE": -0.349}, {"member": "Ca on a site of Zr", "note": "The two farthest sites differ by 0.016 eV, or 89% of the largest energy near the fault, so the reference is that uncertain.", "r2SCAN": -0.009, "PBEsol": 0.01, "RPBE": -0.007}, {"member": "Sc on a site of Zr", "r2SCAN": 0.017, "PBEsol": 0.02, "RPBE": 0.016}, {"member": "Ti on a site of Zr", "r2SCAN": -0.026, "PBEsol": -0.025, "RPBE": -0.022}, {"member": "V on a site of Zr", "note": "In PBEsol the largest moments at the main sites are 1.53, 1.46 and 1.61 μB, unlike r²SCAN's, so its energies are of another magnetic state.", "r2SCAN": -0.123, "PBEsol": -0.077, "RPBE": -0.085}, {"member": "Cr on a site of Zr", "r2SCAN": -0.152, "PBEsol": -0.092, "RPBE": -0.104}, {"member": "Mn on a site of Zr", "r2SCAN": -0.124, "PBEsol": -0.079, "RPBE": -0.087}, {"member": "Fe on a site of Zr", "r2SCAN": -0.126, "PBEsol": -0.111, "RPBE": -0.108}, {"member": "Co on a site of Zr", "note": "The lowest form found isn't the same at every site, so a lower one may have been missed at some. The guest lies 0.5 Å off its site at the reference, and not every direction was tried at each site. ", "r2SCAN": -0.15, "PBEsol": -0.134, "RPBE": -0.13}, {"member": "Ni on a site of Zr", "note": "The lowest form found isn't the same at every site, so a lower one may have been missed at some.", "r2SCAN": -0.244, "PBEsol": -0.175, "RPBE": -0.13}, {"member": "Cu on a site of Zr", "r2SCAN": -0.154, "PBEsol": -0.102, "RPBE": -0.11}, {"member": "Zn on a site of Zr", "r2SCAN": -0.145, "PBEsol": -0.096, "RPBE": -0.109}, {"member": "Ga on a site of Zr", "r2SCAN": -0.168, "PBEsol": -0.108, "RPBE": -0.129}, {"member": "Ge on a site of Zr", "r2SCAN": -0.189, "PBEsol": -0.122, "RPBE": -0.146}, {"member": "As on a site of Zr", "r2SCAN": -0.223, "PBEsol": -0.146, "RPBE": -0.175}, {"member": "Se on a site of Zr", "r2SCAN": -0.283, "PBEsol": -0.192, "RPBE": -0.236}, {"member": "Y on a site of Zr", "r2SCAN": 0.033, "PBEsol": 0.034, "RPBE": 0.031}, {"member": "Nb on a site of Zr", "r2SCAN": -0.081, "PBEsol": -0.07, "RPBE": -0.068}, {"member": "Mo on a site of Zr", "note": "The lowest form found isn't the same at every site, so a lower one may have been missed at some. The guest lies 0.41 Å off its site at the reference, and not every direction was tried at each site. ", "r2SCAN": -0.173, "PBEsol": -0.196, "RPBE": -0.14}, {"member": "Ru on a site of Zr", "note": "The lowest form found isn't the same at every site, so a lower one may have been missed at some. The guest lies 0.79 Å off its site at the reference, and not every direction was tried at each site. ", "r2SCAN": -0.211, "PBEsol": -0.144, "RPBE": -0.138}, {"member": "Pd on a site of Zr", "r2SCAN": -0.216, "PBEsol": -0.144, "RPBE": -0.157}, {"member": "Ag on a site of Zr", "r2SCAN": -0.174, "PBEsol": -0.114, "RPBE": -0.132}, {"member": "Cd on a site of Zr", "r2SCAN": -0.182, "PBEsol": -0.12, "RPBE": -0.142}, {"member": "In on a site of Zr", "r2SCAN": -0.211, "PBEsol": -0.135, "RPBE": -0.165}, {"member": "Sn on a site of Zr", "r2SCAN": -0.225, "PBEsol": -0.136, "RPBE": -0.173}, {"member": "Sb on a site of Zr", "r2SCAN": -0.24, "PBEsol": -0.14, "RPBE": -0.181}, {"member": "Te on a site of Zr", "r2SCAN": -0.264, "PBEsol": -0.157, "RPBE": -0.203}, {"member": "La on a site of Zr", "r2SCAN": -0.034, "PBEsol": -0.022, "RPBE": -0.016}, {"member": "Hf on a site of Zr", "r2SCAN": 0.002, "PBEsol": 0.004, "RPBE": 0.003}, {"member": "Ta on a site of Zr", "r2SCAN": -0.076, "PBEsol": -0.063, "RPBE": -0.063}, {"member": "W on a site of Zr", "note": "The lowest form found isn't the same at every site, so a lower one may have been missed at some.", "r2SCAN": -0.255, "PBEsol": -0.178, "RPBE": -0.17}, {"member": "Re on a site of Zr", "note": "The lowest form found isn't the same at every site, so a lower one may have been missed at some. The guest lies 0.61 Å off its site at the reference, and not every direction was tried at each site. The guest made whole atomic planes slide, by up to 0.23 Å, which a lone guest couldn't do, so its energy there may be too low.", "r2SCAN": -0.373, "PBEsol": -0.436, "RPBE": -0.312}, {"member": "Os on a site of Zr", "note": "The lowest form found isn't the same at every site, so a lower one may have been missed at some. The guest lies 0.75 Å off its site at the reference, and not every direction was tried at each site. The guest made whole atomic planes slide, by up to 0.26 Å, which a lone guest couldn't do, so its energy there may be too low.", "r2SCAN": -0.255, "PBEsol": -0.283, "RPBE": -0.167}, {"member": "Ir on a site of Zr", "note": "The two farthest sites differ by 0.028 eV, or 7% of the largest energy near the fault, so the reference is that uncertain. The lowest form found isn't the same at every site, so a lower one may have been missed at some.", "r2SCAN": -0.396, "PBEsol": -0.298, "RPBE": -0.309}, {"member": "Pt on a site of Zr", "r2SCAN": -0.276, "PBEsol": -0.176, "RPBE": -0.181}, {"member": "Au on a site of Zr", "r2SCAN": -0.224, "PBEsol": -0.145, "RPBE": -0.165}, {"member": "Pb on a site of Zr", "r2SCAN": -0.262, "PBEsol": -0.158, "RPBE": -0.203}, {"member": "Bi on a site of Zr", "r2SCAN": -0.28, "PBEsol": -0.166, "RPBE": -0.216}], "agreement": {"margin": 0.01, "all methods": {"on_each_member's_sign": {"agree": 43, "disagree": 0, "too_close_to_tell": 2}, "on_each_pair's_order": {"agree": 814, "disagree": 50, "too_close_to_tell": 126}}, "PBEsol against r2SCAN": {"on_each_member's_sign": {"agree": 43, "disagree": 0, "too_close_to_tell": 2}, "on_each_pair's_order": {"agree": 853, "disagree": 33, "too_close_to_tell": 104}, "mean_difference": 0.049, "mean_absolute_difference_as_percent_of_the_mean_size": 30.5, "mean_absolute_difference_in_changes_between_members_as_percent_of_their_mean_size": 38.4}, "RPBE against r2SCAN": {"on_each_member's_sign": {"agree": 43, "disagree": 0, "too_close_to_tell": 2}, "on_each_pair's_order": {"agree": 872, "disagree": 12, "too_close_to_tell": 106}, "mean_difference": 0.044, "mean_absolute_difference_as_percent_of_the_mean_size": 24.8, "mean_absolute_difference_in_changes_between_members_as_percent_of_their_mean_size": 27.5}}}]}